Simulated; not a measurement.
{"film": "amorphous In₂O₃", "defect": "one added H", "method": "Plane-wave PAW DFT in VASP 6.6.1, with the potentials In_d, Ga_d_GW, Zn, O and H, at 450 eV, in a periodic amorphous cell of about 72 metal atoms, made self-consistent at the one k-point (¼, ¼, ¼). Each run begins with a rough one in PBEsol, which in a charged cell gives a BRMIX warning, as it starts from neutral atoms. Every run is a single point at a structure that r²SCAN relaxed in our DFT code, in a cell that a learned potential had quenched. A defect's structure is a minimum from a search about one site. It needn't be the lowest there, nor its charge the stable one. The cell has one defect for about 100 O, and a uniform background cancels any charge. Its O are matched to the perfect film's by the least movement, which also names any vacant site, and a distance from the defect is from the nearest of that site and its H. r²SCAN and LAK are meta-GGAs, and HSE06 is a screened hybrid. A shift is a core electron's binding energy, as XPS sees it, less its element's mean in the perfect cell. An initial-state shift has no hole, and is that of the depth of r²SCAN's 1s level, for the metals too. A shift with the hole comes from the cost in total energy of taking an electron from one atom's O 1s, In 3d, Ga 2p or Zn 2p shell and out of the cell, while the valence electrons relax, without spin, and the atoms and the other core electrons are held. That cost less the 1s level's depth is set against its mean over eight O, or two atoms of that metal, drawn at random from the perfect cell, and the difference is added to the initial-state shift. A defect's cell is aligned with the perfect one on the levels of the half of the atoms that lie furthest from the defect. The atoms described are any hydroxyl's O, the nearest metal to any H on metal and, where electrons are trapped, the nearby metal or pair of metals whose spheres gain most s electrons in r²SCAN. Beside an H, those must also match the metals that hold the electrons in our DFT code. If that leaves no O or no metal, the most changed one is added, which is that within 4 Å whose 1s level the defect moves most, up or down. In, Ga and Zn count as bonded to O within 2.65, 2.35 and 2.5 Å, and to H within 2.45, 2.2 and 2.25, and H to O within 1.3.", "film's_making": "The film is modelled by 7 cubic, periodic and stoichiometric cells of 180 atoms, with no surface and no hydrogen of their own. A learned potential cooled each from a melt, at 30 K/ps from 1,900 to 700 K, at no pressure. Most compositions were cooled more slowly, but those like this one then tend to crystallise. 5 more of this film's cells were dropped for beginning to crystallise. r²SCAN relaxed the cells to zero pressure, though a cube keeps a shear stress of about 1 GPa, and aged them: it put a vacancy (neutral, and +2) or a proton at each O, or a hydride beside each metal atom, relaxed, undid that and relaxed again, and kept any form that was over 0.04 eV lower with no O–O or metal–metal bond. A wider search can still find lower ones. A sputtered or ALD film isn't made so, and its structure may differ.", "known_errors": "An initial-state shift can have the wrong sign beside a defect: in our first 450 or so defects, r²SCAN's hole added 0.4 to 1.0 eV at a hydroxyl, and took 0.3 to 1.0 eV from a metal with trapped electrons, 0.2 ± 0.1 from a hydride's metal and 0.1 ± 0.2 from an O beside a vacancy. Beside a charged defect that was alone, with no free carriers, the shifts would be roughly 0.2 eV higher for each positive charge and lower for each negative one, which can be 100% of them, and that isn't added. The few drawn atoms leave the zero of the shifts with a hole unsure by about 0.04 eV, or 8% of a shift of 0.5 eV. In five defects' cells, a cutoff of 600 eV or four k-points moved r²SCAN's shifts by at most 0.01 eV, or 2% of their mean size. Between gases, such shifts were within about 5% of those of PySCF with all electrons, though each metal had only two or three gases. No larger cell was tried, and no second code has repeated a film.", "lab_check": "Against hydroxyls' measured O 1s shifts in eight crystalline hydroxides and oxyhydroxides, r²SCAN's were 14% (0.16 eV) off on average, mostly too small, which passes our bar of 25%. LAK's and HSE06's were 12% off. In amorphous InGaZnO₄, ZnGa₂O₄ and ZnAl₂O₄, seven separations of O 1s from a metal's line, less the same in that metal's own oxide, were 92% (0.23 eV) off in r²SCAN, which misses that bar, though the sources themselves scatter by 0.1 to 0.3 eV. The shifts of metal–metal bonds in GaSe and InSe had the right sign and were 33% too small, but are too few for a test. No shift at a vacancy or a hydride was checked.", "series": "XPS shifts: added H atoms in amorphous In₂O₃", "cell": {"name": "cell 4, site 116", "atoms_with_no_defect": "In72 O108", "side_Å": 13.44, "film's_density_g/cm³": 6.77}, "charge": "−1", "hydrogen_is": "H on metal", "atoms_within_4_Å_of_the_defect_or_described_below,_by_their_numbers_in_this_cell,_xyz_in_Å": "H 180: 0.00 0.00 0.00; In 52: 1.48 -0.06 1.06; In 54: -1.07 0.75 -1.32; O 130: -2.43 0.07 0.13; O 131: 2.14 -1.41 -0.40; O 160: 1.99 1.80 -0.04; O 167: 0.46 -0.68 2.69; O 116: 0.59 0.62 -2.68; O 102: -1.80 -1.27 -1.95; O 126: -0.39 2.84 -0.74; In 22: -2.44 -2.01 -0.02; O 89: -0.69 2.12 2.31; In 51: 2.58 -0.11 -2.11; O 94: -0.72 -3.26 -0.18; In 46: 0.82 3.10 1.25; In 8: -2.94 1.16 1.74; In 68: 1.25 -3.27 -0.98; In 49: 1.26 2.77 -2.09; O 109: 0.97 -2.46 -2.87; O 171: 3.28 0.39 2.12; O 117: -2.57 1.36 -2.65", "about_this_form": ["This form came from a search for H on metal, which usually isn't the lowest at this charge: in r²SCAN a hydroxyl beside a metal–metal bond is often lower.", "The film doesn't go back once this defect is undone, so its changes include a lasting rearrangement."], "atoms": [{"line": "O 1s of atom 130", "is": "the most changed O within 4 Å", "neighbours_(and_how_many_O_each_metal_has)": "In at 2.01 Å (6 O), In at 2.08 Å (5 O), In at 2.10 Å (5 O)", "from_the_defect_Å": 2.43, "in_the_perfect_film": "In at 2.15 Å (6 O), In at 2.19 Å (5 O), In at 2.24 Å (6 O), In at 2.38 Å (5 O)", "moved_from_there_Å": 1.31, "initial-state_shift_in_r²SCAN_eV": -0.6, "of_which_the_change_from_the_perfect_film_eV": -0.89, "shift_with_the_hole_eV": {"r²SCAN": -0.55, "LAK": -0.58, "HSE06": -0.59}}, {"line": "In 3d of atom 52", "is": "the nearest metal to an H on metal", "neighbours": "O at 2.02, 2.10, 2.14 and 2.22 Å; H at 1.82 Å; nearest metal In at 3.23 Å", "from_the_defect_Å": 1.82, "in_the_perfect_film": "O at 1.97, 2.07, 2.11, 2.37 and 2.38 Å; nearest metal In at 3.22 Å", "moved_from_there_Å": 0.35, "initial-state_shift_in_r²SCAN_eV": 0.06, "of_which_the_change_from_the_perfect_film_eV": -0.09, "shift_with_the_hole_eV": {"r²SCAN": -0.12, "LAK": -0.18, "HSE06": -0.13}}], "other_atoms_within_4_Å": {"columns": "the atom (and its neighbours), its distance from the defect in Å, its initial-state shift in r²SCAN, and the change in that from the perfect film, in eV", "rows": ["In 54 (5 O and 1 H, was 6 O) 1.86 -0.17 -0.23", "O 131 (In4) 2.60 0.27 0.03", "O 160 (In4) 2.68 0.05 0.04", "O 167 (In3) 2.81 -0.53 0.01", "O 116 (In4) 2.82 0.42 0.01", "O 102 (In4) 2.94 -0.01 -0.50", "O 126 (In4) 2.96 0.37 0.16", "In 22 (5 O) 3.16 0.19 -0.34", "O 89 (In4) 3.21 0.07 0.12", "In 51 (5 O) 3.33 -0.05 0.15", "O 94 (In4) 3.35 0.53 -0.07", "In 46 (5 O) 3.44 0.32 0.27", "In 8 (6 O) 3.60 -0.54 -0.42", "In 68 (5 O) 3.64 0.43 0.08", "In 49 (6 O) 3.69 0.10 0.13", "O 109 (In3) 3.91 -0.26 -0.07", "O 171 (In4) 3.93 -0.04 0.28", "O 117 (In4, was In3) 3.94 -0.25 0.46"]}, "initial-state_shifts_in_r²SCAN_of_the_cell's_108_O": {"mean_change_from_the_perfect_film_of_the_12_within_4_Å_eV": -0.04, "greatest_eV": {"here": 0.58, "at_the_same_sites_in_the_perfect_film": 0.6}, "number_over_+0.8_eV": {"here": 0, "at_the_same_sites_in_the_perfect_film": 0}}, "rough_addition_to_the_shifts_beside_the_defect_if_it_were_alone,_with_no_background_or_free_carriers,_as_a_point_charge_in_the_film's_calculated_static_permittivity_eV": -0.16, "mean_seconds_for_one_hole_on_16_vCPUs,_with_the_last_two_starting_from_r²SCAN's_orbitals": {"the start in PBEsol": 266, "r²SCAN": 370, "LAK": 514, "HSE06": 2626}, "run_times": ["r²SCAN ground state, with core levels and field gradients, in VASP, 2 runs (180 to 181 atoms): 490 to 721 s each on 16 vCPUs (AMD EPYC, Intel Xeon).", "single points with a core hole in r²SCAN, then LAK, then HSE06, in VASP, 2 runs (181 atoms): 3,042 to 4,512 s each on 16 vCPUs (AMD EPYC).", "LAK ground state, with core levels and field gradients, in VASP (181 atoms): 542 s on 16 vCPUs (Intel Xeon).", "HSE06 ground state, with core levels and field gradients, in VASP (181 atoms): 3,444 s on 16 vCPUs (AMD EPYC)."]}